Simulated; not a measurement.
{"subject": "Segregation of Cl to the coincidence interface of Mo(110) with Ti(0001)", "series": ["Guests at the coincidence interface of Mo(110) with Ti(0001), in which the guest changes", "Cl at the interfaces of Mo (bcc), in which the other material or the faces that meet changes"], "method": "Plane-wave PAW r²SCAN, at a cutoff of 450 eV, with no spin–orbit coupling, zero-point energy or entropy. The periodic cell has 146 sites and one guest for every 1.05 nm² of the interface, 7.7 Å from its images. Its size is fixed, and its second interface, whose atoms are held, is 13.4 Å away across the Mo. The learned potential PET-MAD proposed forms at the interface from 108 starts. r²SCAN relaxed 4 of those forms, mostly the likeliest to be lowest. The perfect crystal, in a cell of 128 sites, was searched likewise. The starts had the guest both on sites and in holes, and an atom that it replaces goes to the perfect crystal. A guest beside a vacancy wasn't tried, and a large one may lie lower there. Nor was it tried on the sites of the Ti or inside that, where it may lie lower. Relaxations ran to 0.015 eV/Å, looser than the program's default, on 3 k-points with a Gaussian smearing of 0.25 eV. Each energy is a single point on 24 k-points, at a smearing of 0.15 eV, with a search for lower electronic states, extrapolated to no smearing. In those the program solves a few k-points and interpolates to the rest, which isn't its default, and the search's trials take a coarser mesh. The other cells' meshes are about as dense. The other methods are such single points on r²SCAN's lowest structures, scaled to their own volume of Mo: PBEsol (390 eV, lengths × 0.9932) and RPBE (390 eV, lengths × 1.008). Neighbours are an element's atoms up to 1.25 times as far as its nearest. A Bader charge is left out where the program warned that the basins are ill-defined. A segregation energy is a form's energy less that of the guest's lowest form in the perfect crystal, so a negative one means that the interface binds it. Whether the guest would dissolve or precipitate isn't tested.", "known_errors": "In our tests on 6 cases at interfaces, twice the area moved the lowest segregation energy by 0.04 eV on average (8% of the mean size, and at most 0.11 eV), and the change in the work of separation by 0.07 eV on average (8% of the mean size, and at most 0.18 eV). Harder searches on other potentials found a form over 0.05 eV lower, in the bulk or at the interface, in none of 20 random cases, and on the faces in 4 of 20. None of those tests had a compound wire or SiO2. ", "lab_check": "Too few measurements could be compared to pass or fail our segregation energies at interfaces. Against the only one, a loosely measured enthalpy at Al's interface with Al₂O₃, r²SCAN bound the guest too weakly, by 57% of the measured size.", "clean_interface": {"method": "r²SCAN", "surface_cells_of_wire_and_partner": [15, 14], "angle_between_their_shortest_lattice_vectors_deg": 0.4, "wire_strain_percent": 0, "partner_principal_strains_percent": [1.4, -0.6], "wire_thickness_A": 13.4, "partner_thickness_A": 9.2, "wire_atoms_in_a_full_layer": 15, "wire_atoms_added_at_the_interface": 0, "wires_outer_layers": [{"atoms": 15, "spacing_from_the_partners_first_layer_A": 2.27}], "pairs_across_the_interface": {"Mo-Ti": {"shortest_A": 2.65, "within_3.77_A": {"pairs_per_nm2": 53.2, "mean_A": 3.0}}}, "work_of_separation_J_m2": 4.78, "work_of_parting_one_layer_within_the_wire_J_m2": 5.77, "partner": "Every layer of it has distorted, by 0.18 to 0.34 Å.", "found_by": "learned potentials' searches over translations and the number of the wire's atoms, with the lowest forms relaxed in r²SCAN. The orientation and termination were chosen, and the interface was kept sharp."}, "doubts": ["Some of these results are doubtful; see the notes after them."], "in_the_perfect_crystal": [{"form": "in place of Mo", "r²SCAN": {"site_without_the_guest": {"neighbours": "14 Mo at a mean 2.91 Å", "Voronoi_volume_A3": 15.6}, "guest_off_that_site_A": 0.47, "guest_to_neighbours_A": {"Mo": [2.49, 2.49, 2.49, 2.49, 2.77, 3.04, 3.05, 3.05, 3.05]}, "guest_Voronoi_volume_A3": 15.7, "largest_move_of_the_host_A": 0.09, "guest_Bader_charge_e": -0.8, "guest_Hirshfeld_moment_muB": 0.0}, "PBEsol": {"guest_Hirshfeld_moment_muB": 0.0}, "RPBE": {"guest_Hirshfeld_moment_muB": 0.0}}], "at_the_interface": [{"form": "interstitial, 2.0 Å from the plane, towards the Ti", "such_places_per_nm2": 0.95, "note": "The guest or the wire has displaced an atom of the other material, so the interface is no longer sharp.", "r²SCAN": {"nearest_site_of_the_clean_cell_A": 1.36, "guest_to_neighbours_A": {"Ti": [2.32, 2.39, 2.43, 2.43, 2.45, 2.46]}, "guest_Voronoi_volume_A3": 14.3, "largest_move_of_the_host_A": 1.35, "guest_Hirshfeld_moment_muB": 0.0, "segregation_energy_eV": -4.4}}, {"form": "in place of Mo, 0.4 Å from the plane (the roomiest site)", "such_places_per_nm2": 0.95, "r²SCAN": {"site_without_the_guest": {"neighbours": "10 Mo at a mean 2.91 Å and 4 Ti at a mean 3.09 Å", "Voronoi_volume_A3": 16.4}, "guest_off_that_site_A": 1.18, "guest_to_neighbours_A": {"Ti": [2.41, 2.44, 2.44], "Mo": [2.48, 2.55, 2.56]}, "guest_Voronoi_volume_A3": 16.1, "largest_move_of_the_host_A": 0.21, "guest_Hirshfeld_moment_muB": 0.0, "segregation_energy_eV": -1.96}, "PBEsol": {"guest_Hirshfeld_moment_muB": 0.0}, "RPBE": {"guest_Hirshfeld_moment_muB": 0.0}}, {"form": "in place of Mo, 0.4 Å from the plane", "such_places_per_nm2": 0.95, "r²SCAN": {"site_without_the_guest": {"neighbours": "10 Mo at a mean 2.90 Å and 3 Ti at a mean 2.91 Å", "Voronoi_volume_A3": 16.2}, "guest_off_that_site_A": 1.06, "guest_to_neighbours_A": {"Ti": [2.42, 2.43, 2.45], "Mo": [2.5, 2.55, 2.61, 3.11]}, "guest_Voronoi_volume_A3": 16.1, "largest_move_of_the_host_A": 0.35, "guest_Hirshfeld_moment_muB": 0.0, "segregation_energy_eV": -1.96}}], "lowest_form": {"segregation_energy_eV": {"r²SCAN": -1.96, "PBEsol": -1.61, "RPBE": -1.63}, "agreement": "The methods agree on the sign. In r²SCAN, PBEsol and RPBE the interface binds the guest. They span 0.35 eV, or 18% of the largest."}, "cohesion": {"method": "The cell is parted between its two materials by 13 Å of vacuum, with a dipole correction, and relaxed. The change in the work of separation is the guest's energy on the faces less that in its lowest form at the interface (Rice and Wang's measure), so a positive one strengthens it and a negative one embrittles it. This is ideal brittle parting, with no plasticity, and it matters only as far as the guest gathers there. r²SCAN relaxed 4 of the potential's forms on the faces. The two materials stay joined at the cell's second interface.", "lab_check": "This sort missed its lab check, of the sign of a guest's effect on adhesion. With the guest in the lowest form that counted on either face, r²SCAN (in some cases r²SCAN+rVV10) had the right sign in 12 of 13 cases where it lowers a measured adhesion, and in 6 of 11 where it raises one (3 of 11 before we found values on oxides' faces unsound, and stopped counting them). With the guest kept on the wire's face those were 9 of 13 and 9 of 11. Most of the measurements are loose, and a bare face can be far more reactive than a real one.", "doubts": ["Some of these results are doubtful; see the notes after them."], "with_the_guest_on_the_face_of_the_wire": {"form": "added, 1.9 Å beyond the outermost plane of the face of Mo", "r²SCAN": {"guest_to_neighbours_A": {"Mo": [2.5, 2.57, 2.58]}, "largest_move_of_the_host_A": 0.09, "guest_Bader_charge_e": -0.65, "guest_Hirshfeld_moment_muB": 0.0, "change_in_work_function_eV": -0.04, "segregation_energy_eV": -6.29}, "PBEsol": {"guest_Hirshfeld_moment_muB": 0.0}, "RPBE": {"guest_Hirshfeld_moment_muB": 0.0}, "change_in_work_of_separation_eV_per_guest": {"r²SCAN": -4.33, "PBEsol": -4.09, "RPBE": -4.29}, "at_this_coverage": {"r²SCAN": {"J_m2": -0.66, "percent_of_the_clean_work": -13.8}}, "agreement": "The methods agree on the sign. In r²SCAN, PBEsol and RPBE it lowers the work of this parting, which isn't the easiest. They span 0.24 eV, or 6% of the largest."}, "with_the_guest_on_the_face_of_the_other_material": {"form": "added, 1.9 Å beyond the outermost plane of the face of Ti", "r²SCAN": {"guest_to_neighbours_A": {"Ti": [2.5, 2.5, 2.51]}, "largest_move_of_the_host_A": 0.1, "guest_Hirshfeld_moment_muB": 0.12, "change_in_work_function_eV": 0.0, "segregation_energy_eV": -7.05}, "PBEsol": {"guest_Hirshfeld_moment_muB": 0.04}, "RPBE": {"guest_Hirshfeld_moment_muB": 0.09}, "change_in_work_of_separation_eV_per_guest": {"r²SCAN": -5.09, "PBEsol": -4.8, "RPBE": -5.07}, "at_this_coverage": {"r²SCAN": {"J_m2": -0.77, "percent_of_the_clean_work": -16.2}}, "agreement": "The methods agree on the sign. In r²SCAN, PBEsol and RPBE it lowers the work of separation of the interface. They span 0.29 eV, or 6% of the largest."}, "notes_on_the_results": {"doubts": ["In r²SCAN and RPBE, on the faces, the cell without the guest is magnetic, which may be an artefact."]}}, "structure": {"about": "The lowest form at the interface, relaxed in r²SCAN, in Å, from the guest outwards. The interface is normal to z.", "cell": [[0.0, 7.718, 0.0], [-13.643, 0.0, 0.0], [-0.46, 0.285, 22.588]], "atoms": "Cl 0.00 0.00 0.00; Ti 1.15 -1.52 1.48; Ti 0.14 1.67 1.77; Ti -1.91 -0.44 1.45; Mo -1.38 1.89 -0.83; Mo 1.41 1.96 -0.83; Mo 2.32 -0.69 -0.86; Mo 0.47 0.57 -3.05; Mo 0.47 -3.30 -0.79; Mo -3.21 -0.84 -0.86; Ti 3.09 0.82 1.46; Mo -2.24 0.49 -3.04; Ti -0.93 -3.34 1.66; Mo 1.36 -2.00 -3.01; Mo -1.33 -2.05 -3.01; Ti -0.58 -1.41 3.79; Mo -2.24 -3.36 -0.79; Ti -2.96 2.47 1.49; Ti 1.55 0.48 3.83; Ti -1.64 1.30 3.78; Ti 2.11 3.53 1.49; Mo -0.44 3.11 -3.04; Mo 3.21 0.56 -3.00; Mo -4.06 1.73 -0.82; Mo 4.11 1.89 -0.77; Mo 3.18 -3.24 -0.79; Ti 4.00 -1.85 1.48; Ti -3.89 -2.45 1.46; Mo 2.30 3.14 -3.00; Ti -4.83 0.25 1.49; Ti 2.48 -2.30 3.80; Mo 5.01 -0.72 -0.77; Ti -3.47 -0.92 3.80; Ti 0.49 3.48 3.90; Mo -0.44 -0.77 -5.23; Mo -3.16 3.08 -3.02; Mo -4.06 -2.08 -3.00; Mo 4.12 -2.03 -2.98; Mo 1.39 1.80 -5.22; Mo -1.36 1.81 -5.23; Ti 3.39 2.65 3.77; Mo 2.31 -0.76 -5.22; Ti 4.43 -0.06 3.79; Mo -4.99 0.51 -3.00; Ti -2.56 -3.67 3.81; Mo -5.86 -0.82 -0.77; Ti 4.96 3.20 1.48; Mo -4.98 -3.43 -0.78; Ti 5.93 0.55 1.47; Ti -4.47 1.82 3.82; Mo -3.17 -0.77 -5.23; Mo 0.48 -3.34 -5.23; Ti 0.07 1.60 6.10; Ti 1.11 -1.25 6.13; Ti -1.92 -0.37 6.15; Mo -2.26 -3.33 -5.23; Mo 5.03 3.11 -2.98; Mo 5.94 0.53 -2.97; Ti -5.82 2.93 1.47; Mo 5.92 -3.32 -0.76; Mo -4.08 1.81 -5.23; Mo 4.12 1.81 -5.21; Ti 3.10 1.00 6.12; Mo 3.21 -3.33 -5.21; Ti -0.98 -3.18 6.14; Mo -6.80 1.78 -0.77; Ti 5.37 -2.80 3.80; Ti -2.87 2.39 6.16; Ti -6.77 -2.11 1.47; Mo 5.03 -0.76 -5.21; Mo -5.89 3.08 -2.98; Ti -5.39 -3.19 3.78; Ti -6.35 -0.50 3.79; Mo 0.48 0.52 -7.44; Ti 2.15 3.73 6.14; Ti 4.02 -1.71 6.12; Ti -3.87 -2.58 6.14; Ti 6.33 2.21 3.80; Mo 6.85 -2.05 -2.97; Ti -4.84 0.16 6.12; Mo -2.26 0.51 -7.46; Mo -1.35 -2.06 -7.45; Mo 1.39 -2.06 -7.44; Mo -5.89 -0.77 -5.22; Mo -4.99 -3.34 -5.22; Mo -0.44 3.09 -7.44; Mo 3.22 0.52 -7.44; Mo 2.31 3.09 -7.45; Ti 1.46 0.57 8.35; Ti 4.96 3.27 6.11; Ti 5.94 0.57 6.12; Ti -0.60 -1.28 8.43; Mo 5.94 -3.34 -5.22; Mo -3.17 3.08 -7.46; Ti -1.57 1.55 8.46; Mo -4.08 -2.07 -7.46; Mo 4.13 -2.06 -7.45; Mo 6.84 1.81 -5.22; Ti -5.80 2.89 6.12; Mo -4.99 0.51 -7.46; Ti 0.43 3.51 8.35; Ti 2.49 -2.35 8.42; Ti -3.50 -0.75 8.45; Ti -6.76 -2.13 6.12; Ti 3.47 2.56 8.45; Ti -2.54 -3.43 8.47; Mo 5.03 3.09 -7.45; Ti 4.43 -0.17 8.45; Mo 5.94 0.52 -7.46; Mo -0.41 -0.81 -9.65; Ti -4.45 1.92 8.44; Mo 1.39 1.79 -9.63; Mo -1.33 1.77 -9.67; Mo 2.29 -0.76 -9.64; Mo -5.89 3.09 -7.46; Mo 0.49 -3.37 -9.64; Mo -3.16 -0.80 -9.69; Mo 6.85 -2.06 -7.46; Ti 5.38 -2.87 8.44; Mo -2.25 -3.37 -9.67; Ti -5.40 -3.14 8.44; Ti -6.35 -0.49 8.44; Mo -4.07 1.78 -9.70; Mo 4.11 1.82 -9.68; Mo 3.20 -3.33 -9.66; Mo 0.02 0.76 10.71; Ti 6.34 2.17 8.44; Mo 0.92 -1.79 10.70; Mo 5.02 -0.76 -9.68; Mo -1.80 -1.87 10.75; Mo -2.70 0.69 10.72; Mo 2.75 0.84 10.73; Mo -0.89 3.30 10.74; Mo 1.83 3.38 10.70; Mo -5.89 -0.78 -9.70; Mo -4.98 -3.36 -9.70; Mo 3.66 -1.71 10.73; Mo -4.52 -1.85 10.69; Mo -3.60 3.27 10.70; Mo 5.93 -3.34 -9.70; Mo -5.43 0.76 10.68; Mo 6.84 1.80 -9.70; Mo 5.47 0.85 10.68; Mo 4.56 3.44 10.70; Mo 6.39 -1.75 10.68; Mo -6.34 3.36 10.67"}, "notes_on_the_results": {"doubts": ["A form at the interface that relaxed about 2.4 eV lower isn't counted, since in it the materials mixed.", "A form at the interface that relaxed about 2.6 eV lower isn't counted, since in it the guest had moved into a grain."]}, "run_times": ["relaxations with the learned potential PET-MAD, which propose the guest's sites, 3 runs (128 to 146 atoms): 84 to 559 s each on 16 vCPUs (AMD EPYC).", "r²SCAN relaxation, 12 runs (128 to 147 atoms): 177 to 1,403 s each on 8 vCPUs (AMD EPYC, Intel Xeon).", "r²SCAN single point, with a search for lower electronic states, in the DFT code, 5 runs (128 to 147 atoms): 340 to 2,985 s each on 16 vCPUs (AMD EPYC).", "r²SCAN single point, with a search for lower electronic states, in the DFT code (128 atoms): 35 s on one H100.", "PBEsol stresses of the perfect crystal, for its lattice, in the DFT code (1 atoms): 5 s on 16 vCPUs (AMD EPYC).", "PBEsol single point, with a search for lower electronic states, in the DFT code, 8 runs (128 to 147 atoms): 23 to 87 s each on one H200.", "RPBE stresses of the perfect crystal, for its lattice, in the DFT code (1 atoms): 4 s on 16 vCPUs (AMD EPYC).", "RPBE single point, with a search for lower electronic states, in the DFT code (128 atoms): 24 s on one H100.", "RPBE single point, with a search for lower electronic states, in the DFT code, 7 runs (128 to 147 atoms): 22 to 27 s each on one H200.", "r²SCAN relaxation, 6 runs (146 to 147 atoms): 25 to 32 s each on one H200.", "r²SCAN single point, with a search for lower electronic states, in the DFT code, 5 runs (146 to 147 atoms): 48 to 51 s each on one H200."]}